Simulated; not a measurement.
{"formula": "Pd2ZrSn", "space_group": "Fm-3m", "property": "an error bar on a formation energy", "method": {"name": "BEEF-vdW's ensemble, starting from the crystal as relaxed in r²SCAN", "program": "VASP 6.6.1", "settings": {"compare": "elements"}, "run_in": "BEEF-vdW", "as_run": ["Energies in BEEF-vdW, by VASP. Each spread is one standard deviation over its ensemble of functionals, with the structures and densities held.", "The crystal was relaxed again in BEEF-vdW, without spin, as its ground state had no moments, and its volume grew by 3.5%."], "by_quantity": ["formation energy: BEEF-vdW, with its ensemble's spread"], "in_general": "The crystal, its elements and competing phases are relaxed in BEEF-vdW, which has an ensemble of variants (Wellendorff et al., 2012). All variants are GGAs with the same dispersion, so their spread misses shared errors. Of our 124 nonmagnetic compounds, 65% had a measured enthalpy within one spread. BEEF-vdW's formation enthalpies averaged 0.18 eV per atom too shallow for insulators, 0.12 for carbides, nitrides and borides, and about right for intermetallics. VASP gives the energies, their parts, forces and stresses, and ASE makes the ensemble's members from the parts. Our own scripts step the structures to their minima, take differences between phases, and work out the members' spread and shares."}, "notes": ["Energies in BEEF-vdW, by VASP. Each spread is one standard deviation over its ensemble of functionals, with the structures and densities held.", "It wasn't set against any competing phase."], "values": {"formation_energy_in_BEEF-vdW_in_eV_per_atom": -0.702, "spread_of_the_formation_energy_over_BEEF-vdW's_ensemble_in_eV_per_atom": 0.108}, "structure": {"cell": {"a": 6.593}, "sites": [["Pd", "8c", 0.25, 0.25, 0.25], ["Zr", "4a", 0, 0, 0], ["Sn", "4b", 0.5, 0.5, 0.5]], "relaxed_in": "r²SCAN", "starting_structure": "a calculated one from the Materials Cloud three-dimensional crystals database, as copied in the data set Massive Atomic Diversity"}, "notes_on_the_results": {"notes": ["The crystal was relaxed again in BEEF-vdW, without spin, as its ground state had no moments, and its volume grew by 3.5%.", "Formation energy: −0.702 eV per atom, with a spread of 0.108, from fcc Pd (space group Fm-3m, ferromagnetic in BEEF-vdW, unlike the real metal), hcp Zr (space group P6_3/mmc) and grey Sn (space group Fd-3m)."], "on_the_method": {"uncertainty_of_the_calculation": {"formation energy": "0.11 eV per atom"}}}, "run_times": {"this_calculation": ["VASP, BEEF-vdW single point (4 atoms, 4×4×4 k-mesh, light settings): 18 s on 16 vCPUs (AMD EPYC).", "The learned potential PET-OMat, finite-difference Hessian to precondition DFT's relaxation, 2 runs (4 atoms): 10 to 13 s each on 4 vCPUs (AMD EPYC).", "VASP, BEEF-vdW relaxation, 2 runs (4 atoms, 3 steps): 76 s (7×7×7 k-mesh) and 2.1 min (11×11×11 k-mesh) on 16 vCPUs (AMD EPYC).", "VASP, BEEF-vdW single point with its error ensemble, 4 runs: from 27 s (2 atoms, 3,179 k-points) to 48 s (1 atom, 19×19×19 k-mesh, spin-polarised) on 16 vCPUs (AMD EPYC), summing to 2.3 min.", "Together these used 98 vCPU-minutes."]}}